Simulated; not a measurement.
{"formula": "Li3VO4·8H2O", "space_group": "Pc", "property": "effective masses", "method": {"name": "r²SCAN+rVV10 without spin–orbit coupling or phonons, as the bare bands' conductivity masses, averaged over each edge's carriers at 300 K", "program": "The DFT code and BoltzTraP2 26.3.1"}, "notes": ["A carrier's mass is the harmonic mean over directions.", "The distance to the next band is the least at one k-point, among the states within 0.1 eV of the edge.", "A density-of-states mass gives the effective density of states at 300 K, and can lie under the conductivity mass where a band isn't parabolic.", "Coordinates of k are in the reciprocal axes of the conventional cell.", "The remaining notes are on the crystal's structure and ground state.", "In a chromate or an alkali metal's vanadate, the gap in r²SCAN+rVV10 can be too wide, as four were by 15 to 23% in our tests."], "values": {"electron_mass_mₑ": 19, "electron_masses_by_direction_mₑ": {"at 17° from c": 11, "along b": 29, "at 17° from the normal to the bc plane": 35}, "electron_density_of_states_mass_mₑ": 11, "effective_density_of_conduction_states_at_300_K_per_cm3": 9.4e+20, "conduction_bottom_at": "zone-boundary point k = (0, 0.5, 0)", "distance_to_the_next_conduction_band_eV": 0.0, "hole_mass_mₑ": 16, "hole_masses_by_direction_mₑ": {"along b": 9.5, "at 12° from a": 18, "at 12° from the normal to the ab plane": 49}, "hole_density_of_states_mass_mₑ": 10, "effective_density_of_valence_states_at_300_K_per_cm3": 8.5e+20, "valence_top_at": "zone-boundary point k = (0, 0.5, 0)", "distance_to_the_next_valence_band_eV": 0.0}, "structure": {"cell": {"a": 7.258, "b": 6.451, "c": 12.794, "beta": 112.44}, "sites": [["Li", "2a", 0, 0.049, 0], ["Li", "2a", 0.3491, 0.1542, 0.245], ["Li", "2a", 0.4805, 0.3559, 0.4433], ["V", "2a", 0.8183, 0.4516, 0.681], ["O", "2a", 0.0376, 0.3172, 0.7367], ["O", "2a", 0.0799, 0.0545, 0.1635], ["O", "2a", 0.1856, 0.1802, 0.9461], ["O", "2a", 0.3153, 0.4299, 0.5246], ["O", "2a", 0.3724, 0.4539, 0.2859], ["O", "2a", 0.4507, 0.0636, 0.4051], ["O", "2a", 0.5297, 0.0683, 0.1801], ["O", "2a", 0.6355, 0.3424, 0.7191], ["O", "2a", 0.7383, 0.4512, 0.5364], ["O", "2a", 0.7519, 0.1989, 0.9327], ["O", "2a", 0.8589, 0.3004, 0.23], ["O", "2a", 0.9631, 0.2372, 0.4522], ["H", "2a", 0.0626, 0.0874, 0.6893], ["H", "2a", 0.1215, 0.2337, 0.8673], ["H", "2a", 0.1885, 0.3539, 0.5071], ["H", "2a", 0.2514, 0.303, 0.9896], ["H", "2a", 0.2505, 0.4593, 0.7644], ["H", "2a", 0.3594, 0.0181, 0.9298], ["H", "2a", 0.4091, 0.39, 0.6002], ["H", "2a", 0.4688, 0.4692, 0.763], ["H", "2a", 0.567, 0.0285, 0.9203], ["H", "2a", 0.5715, 0.0773, 0.6881], ["H", "2a", 0.6517, 0.15, 0.1946], ["H", "2a", 0.7168, 0.2483, 0.8542], ["H", "2a", 0.7455, 0.3255, 0.9757], ["H", "2a", 0.8764, 0.3191, 0.481], ["H", "2a", 0.9185, 0.2645, 0.3699], ["H", "2a", 0.9919, 0.1454, 0.1877]], "relaxed_in": "r²SCAN+rVV10", "starting_structure": "a calculated one from the Materials Project"}, "ground_state": {"method": "r²SCAN+rVV10", "program": "dft", "energy_above_hull_meV_per_atom": 2, "magnetic_order": "none"}, "notes_on_the_results": {"on_the_method": {"known_error": "We have no test on crystals of molecules or on bands as narrow as its electrons' and holes', whose masses depend strongly on the functional, and whose real carriers often hop as small polarons."}}, "run_times": {"this_property": ["r²SCAN+rVV10 single point with band energies, 5 runs (64 atoms, 18 k-points): from 14 s (bands at 14 k-points) to 2.6 min (bands at 320 k-points) on 16 vCPUs (Intel Xeon), summing to 7.3 min.", "BoltzTraP2, band interpolation and Boltzmann transport (64 atoms, 10 bands, 165 irreducible k-points): 4 s on 4 vCPUs (AMD EPYC).", "Together these used 1.9 vCPU-hours."]}}